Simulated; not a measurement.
{"formula": "Zr2Mo3Si4", "space_group": "P2_1/c", "property": "electric field gradients and quadrupole couplings", "method": {"name": "r²SCAN", "program": "dft", "known_error": "In our tests on 74 crystals, 83 quadrupole couplings of various elements lay typically 10% from the measured ones, and within 25% four times in five, though small ones can be far off."}, "notes": ["The gradients are for atoms at rest. Vzz is the tensor's principal value of largest size. A coupling is the size of eQVzz/h, for the isotope's tabulated quadrupole moment Q (Stone, IAEA, INDC(NDS)-0833, 2021). A site's number counts its element's sites in the structure's order."], "caution": "Some of these results are doubtful; see the notes after them.", "values": {"sites": {"Zr": {"Vzz_1e21_V_per_m2": -1.12, "asymmetry": 0.58, "isotope": "91Zr", "quadrupole_coupling_size_MHz": 4.79, "highest_NQR_line_MHz": 1.36}, "Mo1": {"Vzz_1e21_V_per_m2": 2.73, "asymmetry": 0.55, "Vzz_axis": "at 82° to its shortest bond (to Si)", "isotope": "95Mo", "quadrupole_coupling_size_MHz": 1.45, "highest_NQR_line_MHz": 0.414}, "Mo2": {"Vzz_1e21_V_per_m2": 5.03, "asymmetry": 0.73, "Vzz_axis": "at 70° to its shortest bond (to Si)", "isotope": "95Mo", "quadrupole_coupling_size_MHz": 2.67, "highest_NQR_line_MHz": 0.74}, "Si1": {"Vzz_1e21_V_per_m2": 1.9, "asymmetry": 0.86}, "Si2": {"Vzz_1e21_V_per_m2": -2.66, "asymmetry": 0.52}}}, "structure": {"cell": {"a": 6.7, "b": 6.739, "c": 6.594, "beta": 109.19}, "sites": [["Zr", "4e", 0.3063, 0.1699, 0.4351], ["Mo", "2a", 0, 0, 0], ["Mo", "4e", 0.2563, 0.6636, 0.2503], ["Si", "4e", 0.0021, 0.6307, 0.8702], ["Si", "4e", 0.4162, 0.5428, 0.6381]], "relaxed_in": "r²SCAN", "starting_structure": "a calculated one from the Alexandria database"}, "ground_state": {"method": "r²SCAN", "program": "dft", "energy_above_hull_meV_per_atom": 9, "magnetic_order": "none"}, "notes_on_the_results": {"notes": ["By Löwdin's projections, Mo1's d orbitals hold 5.44 electrons, and dxy + dx²−y² − (dxz + dyz)/2 − dz² is −0.01, with z along the axis of Vzz; Mo2's d orbitals hold 5.59 electrons, and dxy + dx²−y² − (dxz + dyz)/2 − dz² is +0.06, with z along the axis of Vzz. These counts move charge from anions to cations, so they compare only between sites with like neighbours, and to about 0.03 electron. A positive imbalance makes Vzz more positive, but uneven p orbitals, which aren't counted, often outweigh it.", "At Zr, Si1 and Si2, a coarser mesh of k-points may change the gradient by up to a quarter, or by 0.04 × 10²¹ V/m² where it is small.", "Where the asymmetry is near 1, Vzz's sign and axis say little.", "The remaining notes are on the crystal's structure and ground state.", "The crystal lies 9 meV per atom above another structure of this formula, one built by analogy with a form of Lu₂Mo₃Si₄, in space group Pnma."]}, "run_times": {"this_property": ["r²SCAN single point with electric field gradients, 2 runs (18 atoms): 14 s (336 k-points) and 27 s (650 k-points) on 16 vCPUs (AMD EPYC).", "r²SCAN single point (18 atoms, 336 k-points): 26 s on 16 vCPUs (AMD EPYC).", "Together these used 18 vCPU-minutes."]}}